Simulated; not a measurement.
{"formula": "Hf4C2BiAs", "space_group": "P-6m2", "property": "electric field gradients and quadrupole couplings", "method": {"name": "r²SCAN", "program": "dft", "known_error": "In our tests on 74 crystals, 83 quadrupole couplings of various elements lay typically 10% from the measured ones, and within 25% four times in five, though small ones can be far off."}, "notes": ["The gradients are for atoms at rest. Vzz is the tensor's principal value of largest size. A coupling is the size of eQVzz/h, for the isotope's tabulated quadrupole moment Q (Stone, IAEA, INDC(NDS)-0833, 2021, and for Bi arXiv:2503.19488). A site's number counts its element's sites in the structure's order. The gradients are calculated with harder PAW data than usual, which can change the gradients at elements other than Bi by about a tenth.", "Spin–orbit coupling is left out, which can move the gradients at and beside Hf and Bi. In our tests it moved some heavy elements' by next to nothing, and Bi's in Bi₂Se₃ by over half."], "caution": "Some of these results are doubtful; see the notes after them.", "structure": {"cell": {"a": 3.427, "c": 13.355}, "sites": [["Hf", "2g", 0, 0, 0.3603], ["Hf", "2h", "1/3", "2/3", 0.1806], ["C", "2i", "2/3", "1/3", 0.2677], ["Bi", "1a", 0, 0, 0], ["As", "1d", "1/3", "2/3", 0.5]], "relaxed_in": "r²SCAN", "starting_structure": "a calculated one from the Open Quantum Materials Database"}, "values": {"sites": {"Hf1": {"Vzz_1e21_V_per_m2": -1.34, "asymmetry": 0.0, "isotope": "177Hf", "quadrupole_coupling_size_MHz": 109, "highest_NQR_line_MHz": 23.4}, "Hf2": {"Vzz_1e21_V_per_m2": 9.48, "asymmetry": 0.0, "isotope": "177Hf", "quadrupole_coupling_size_MHz": 772, "highest_NQR_line_MHz": 166}, "C": {"Vzz_1e21_V_per_m2": 0.15, "asymmetry": 0.0}, "Bi": {"Vzz_1e21_V_per_m2": -49.7, "asymmetry": 0.0, "Vzz_axis": "along c", "isotope": "209Bi", "quadrupole_coupling_size_MHz": 508, "highest_NQR_line_MHz": 84.6}, "As": {"Vzz_1e21_V_per_m2": -1.93, "asymmetry": 0.0, "isotope": "75As", "quadrupole_coupling_size_MHz": 14.5, "highest_NQR_line_MHz": 7.26}}}, "ground_state": {"method": "r²SCAN", "program": "dft", "energy_above_hull_meV_per_atom": 50, "magnetic_order": "none"}, "notes_on_the_results": {"notes": ["By Löwdin's projections, Bi's p orbital along the axis of Vzz holds 1.32 electrons, and the two across it 1.07 each on average. These counts move charge from anions to cations, so they compare only between sites with like neighbours, and to about 0.03 electron. In our tests such counts followed large changes of a gradient, but not always those of about 10%.", "At Hf1, Hf2, C and As, a coarser mesh of k-points may change the gradient by up to a quarter, or by 0.04 × 10²¹ V/m² where it is small."]}, "run_times": {"this_property": ["r²SCAN single point with electric field gradients (8 atoms, 3,456 k-points, 800 eV cutoff): 57 s on 16 vCPUs (AMD EPYC).", "r²SCAN single point with electric field gradients (8 atoms, 1,805 k-points, 800 eV cutoff): 96 s on 4 vCPUs (AMD EPYC).", "r²SCAN single point (8 atoms, 900 k-points): 42 s on 4 vCPUs (AMD EPYC).", "Together these used 24 vCPU-minutes."]}}